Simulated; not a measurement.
{"reaction": "Hf(NH2)(NMe2)3 → Hf(NH2)(NMe2)2 + NMe2", "what": "Loss of NMe2 from amidotris(dimethylamido)hafnium as a radical, in the gas", "ligands": {"NH2": "amido", "NMe2": "dimethylamido"}, "about": "Each species is calculated as one uncharged molecule in vacuum, in its lowest form found, whatever its form in a real solid, liquid or vapour. Molecules are chosen to fill series, and some have never been made.", "series": ["Loss of NMe2 from M(NH2)(NMe2)3 as a radical, in the gas", "Loss of X from Hf(NH2)X3 as a radical, in the gas", "Loss of NMe2 from Hf(NMe2)3Z as a radical, in the gas", "Loss of NMe2 from Hf(NMe2)ₙ(NH2)₄₋ₙ as a radical, in the gas"], "method": {"program": "The DFT code, in Gaussian basis sets, with all electrons and scalar relativity (X2C).", "structures": "Shapes, conformers and spins were searched with the learned potential OrbMol-v2. The lowest few of each spin were then relaxed in PBE0-D3(BJ), which also gave the harmonic vibrations. That used x2c-TZVPPall on C and H, and the energies' basis on other atoms.", "energies": "Single points on those structures, each with a search for lower electronic states, in x2c-TZVPPall (quadruple zeta from K on) with added diffuse functions, and with no counterpoise correction. Open shells are unrestricted, and so is a singlet where that lowers it. Each species has the spin that is lowest in ωB97M-V, which is the main method. ωB97M(2) is a double hybrid. Its second-order term can fail badly for a partly filled d shell, above all in the first row.", "CCSD(T)": "On restricted Hartree–Fock orbitals, in x2c-TZVPPall, plus MP2's change on going to x2c-QZVPPall with added diffuse functions. Hf to Hg instead have cc-pwCVTZ-PP and cc-pwCVQZ-PP, with core potentials. The valence is correlated, with any shells just under it, and the rest is frozen. It isn't extrapolated to a complete basis.", "thermal_terms": "An ideal gas at 1 bar, of rigid rotors with PBE0-D3(BJ)'s unscaled harmonic vibrations. The entropy of modes under about 100 cm⁻¹ is damped by Grimme's formula. Only one conformer counts, so entropies and free energies of floppy molecules are rough. All the methods share these terms, and the spin–orbit shift.", "charges_and_bond_orders": "Intrinsic charges and spin populations come from the DFT code's own form of intrinsic atomic orbitals, and bond orders are Wiberg–Mayer indices in similar orbitals.", "spin_orbit_coupling": "Its shift is that of self-consistent two-component PBE0, in a triple-zeta basis with spin–orbit core potentials on heavy atoms. A light degenerate radical has its first-order lowering instead, and a free F, Cl or Br atom has its hydride's shift plus that lowering (an atom's from the DFT code's built-in PBE atom)."}, "check_against_measurements": "This reaction counts as unchecked, as the check had too few cases like it. On 30 measured transition metals' bond enthalpies (nearly all to F, Cl or methyl, and none of them to Zr or Hf), ωB97M-V is off by a mean of 18 kJ/mol (4.8%), and passes the marks that were set beforehand.", "check_of_the_search": "Of 139 random reactions that were searched again, with 2.5 times the effort and other random starts, 0 of 263 species and 2 of 32 saddles came out over 4 kJ/mol lower. The largest fall in a barrier was 41 kJ/mol (13%). The reaction enthalpies moved by a mean of 0.1 kJ/mol (0.04%). That leaves out 1 whose repeat hadn't ended.", "products_less_reactants": {"enthalpy_at_298_K_kJ_per_mol": {"ωB97M-V": 390.1, "PBE0-D3(BJ)": 369.4, "r²SCAN-D4": 359.5, "ωB97M(2)": 394.5, "CCSD(T)": 392.7}, "agreement": "The 5 values agree on its sign. They span 35 kJ/mol, or 9% of ωB97M-V's.", "its_parts_kJ_per_mol": {"ωB97M-V electronic energy": 399.2, "spin–orbit shift": 0.3, "PBE0-D3(BJ) zero-point energy": -10.6, "heating to 298 K": 1.2}, "PBE0-D3(BJ)_entropy_at_298_K_J_per_mol_K": 182, "ωB97M-V_Gibbs_energy_at_1_bar_kJ_per_mol": {"298 K": 336, "500 K": 298, "700 K": 261}, "D3(BJ)_dispersion's_part_of_PBE0's_value_kJ_per_mol": 18.5}, "the_broken_bond_in_PBE0-D3(BJ)": {"ligand": "NMe2", "distances_Å": {"Hf–N": 2.036}, "bond_order": 0.96, "relaxed_force_constant_N_per_m": 306, "ligand's_intrinsic_charge_e": -0.34, "ligand's_Bader_charge_e": -0.61, "electronic_energy_to_part_the_unrelaxed_fragments_kJ_per_mol": 403, "their_relaxation_afterwards_kJ_per_mol": {"the rest": -24, "the ligand": -1}}, "ceilings_on_the_rate": {"method": "A rough ceiling, as no path was searched: the equilibrium constant, times the rate at which the two products would rejoin if every collision of hard spheres 5 Å across did so, and at most kT/h. A barrier to rejoining, a change of spin or the need to line up makes the real rate lower, perhaps by powers of ten. It's the forward rate alone, in the high-pressure limit, so a small molecule at a reactor's pressure can be far slower, and a surface far faster. The rates aren't checked against measurements, and an error of 10 kJ/mol changes one 8-fold at 300 °C. The methods share their entropies, whose error can be tenfold too, and isn't in the spread.", "200 °C": {"log10_of_the_rate_per_s": {"ωB97M-V": -23.6, "PBE0-D3(BJ)": -21.4, "r²SCAN-D4": -20.3, "ωB97M(2)": -24.1, "CCSD(T)": -23.9}, "spread_across_methods_in_powers_of_ten": 3.9, "in_ωB97M-V": {"set_by": "the products' parting", "ΔH_kJ_per_mol": 388, "log10_of_the_prefactor_of_exp(−ΔH/RT)_per_s": 19.2}}, "300 °C": {"log10_of_the_rate_per_s": {"ωB97M-V": -16.1, "PBE0-D3(BJ)": -14.3, "r²SCAN-D4": -13.4, "ωB97M(2)": -16.5, "CCSD(T)": -16.4}, "spread_across_methods_in_powers_of_ten": 3.2, "in_ωB97M-V": {"set_by": "the products' parting", "ΔH_kJ_per_mol": 387, "log10_of_the_prefactor_of_exp(−ΔH/RT)_per_s": 19.1}}, "400 °C": {"log10_of_the_rate_per_s": {"ωB97M-V": -10.9, "PBE0-D3(BJ)": -9.3, "r²SCAN-D4": -8.5, "ωB97M(2)": -11.2, "CCSD(T)": -11.1}, "spread_across_methods_in_powers_of_ten": 2.7, "in_ωB97M-V": {"set_by": "the products' parting", "ΔH_kJ_per_mol": 386, "log10_of_the_prefactor_of_exp(−ΔH/RT)_per_s": 19.1}}}, "species": [{"species": "Hf(NH2)(NMe2)3", "name": "amidotris(dimethylamido)hafnium", "formula": "C6H20HfN4", "spin": "singlet", "starts_relaxed": {"by the learned potential": 32, "by DFT, until clearly higher": 2}, "in_PBE0-D3(BJ)": {"bonds_to_the_centre": [{"ligand": "NH2", "count": 1, "distances_Å": {"Hf–N": 2.049}, "bond_order": 0.98, "relaxed_force_constant_N_per_m": 287, "ligand's_intrinsic_charge_e": -0.39}, {"ligand": "NMe2", "count": 3, "distances_Å": {"Hf–N": 2.031}, "bond_order": 0.95, "relaxed_force_constant_N_per_m": 286, "ligand's_intrinsic_charge_e": -0.34}], "angles_degrees": {"N–Hf–N": [108, 109, 110, 112]}, "centre's_charge_e": {"intrinsic": 1.39, "Bader": 2.46}, "dipole_moment_D": 0.41, "highest_filled_level_eV": -5.83, "orbital_gap_eV": 5.49, "zero_point_energy_kJ_per_mol": 703.1, "entropy_at_298_K_J_per_mol_K": 585, "strongest_harmonic_infrared_bands_[cm⁻¹,km/mol]": [[419, 145], [988, 359], [1293, 157], [2964, 642], [2998, 302]], "atoms_Å": "Hf 0.000 0.000 0.000; N 1.596 -1.255 -0.277; H 1.578 -2.192 -0.654; H 2.544 -1.059 0.012; C -2.109 -2.021 -0.441; N -1.691 -1.010 0.498; C -2.550 -0.932 1.648; H -2.094 -3.030 -0.002; H -1.449 -2.041 -1.318; H -3.126 -1.839 -0.816; H -3.585 -0.688 1.366; H -2.584 -1.882 2.201; H -2.204 -0.157 2.335; C 0.799 0.767 2.734; N 0.468 1.335 1.448; C 0.536 2.772 1.443; H 1.817 1.033 3.052; H 0.109 1.103 3.522; H 0.748 -0.328 2.705; H 0.283 3.161 0.456; H 1.543 3.132 1.701; H -0.160 3.214 2.170; C 0.637 1.436 -2.643; N -0.386 1.043 -1.706; C -1.700 1.427 -2.157; H 0.470 0.995 -3.638; H 0.671 2.527 -2.775; H 1.623 1.110 -2.305; H -1.789 2.518 -2.267; H -1.941 0.984 -3.135; H -2.464 1.102 -1.447"}}, {"species": "Hf(NH2)(NMe2)2", "name": "amidobis(dimethylamido)hafnium", "formula": "C4H14HfN3", "spin": "doublet", "⟨S²⟩_in_ωB97M-V": 0.752, "starts_relaxed": {"by the learned potential": 32, "by DFT, until clearly higher": 1}, "in_PBE0-D3(BJ)": {"bonds_to_the_centre": [{"ligand": "NH2", "count": 1, "distances_Å": {"Hf–N": 2.028}, "bond_order": 1.09, "relaxed_force_constant_N_per_m": 309, "ligand's_intrinsic_charge_e": -0.36}, {"ligand": "NMe2", "count": 2, "distances_Å": {"Hf–N": 2.017}, "bond_order": 1.03, "relaxed_force_constant_N_per_m": 317, "ligand's_intrinsic_charge_e": -0.32}], "angles_degrees": {"N–Hf–N": [119, 123]}, "centre's_charge_e": {"intrinsic": 0.99, "Bader": 1.88}, "centre's_intrinsic_spin_population": 1.05, "dipole_moment_D": 0.1, "highest_filled_level_eV": -3.98, "orbital_gap_eV": 3.0, "zero_point_energy_kJ_per_mol": 489.8, "entropy_at_298_K_J_per_mol_K": 488, "strongest_harmonic_infrared_bands_[cm⁻¹,km/mol]": [[608, 85], [984, 203], [1295, 101], [2976, 420], [3015, 146]], "atoms_Å": "Hf 0.000 0.000 0.000; N 0.193 0.470 1.963; H 0.574 1.329 2.334; H -0.078 -0.106 2.748; C 0.515 1.278 -2.810; N 0.611 1.343 -1.375; C 1.233 2.565 -0.926; H 0.030 0.352 -3.129; H -0.074 2.112 -3.216; H 1.505 1.312 -3.286; H 1.302 2.594 0.167; H 0.664 3.452 -1.238; H 2.255 2.670 -1.315; C -1.009 -2.355 -1.801; N -0.814 -1.777 -0.498; C -1.290 -2.641 0.556; H -0.630 -1.693 -2.584; H -2.072 -2.539 -2.011; H -0.482 -3.314 -1.903; H -2.366 -2.844 0.463; H -1.135 -2.183 1.540; H -0.767 -3.607 0.562"}}, {"species": "NMe2", "name": "dimethylaminyl radical", "formula": "C2H6N", "smiles": "C[N]C", "spin": "doublet", "⟨S²⟩_in_ωB97M-V": 0.754}], "run_times": ["search over shapes, conformers and spins, with the learned potential OrbMol-v2, 3 runs (9 to 31 atoms): 11 to 226 s each on 4 vCPUs (AMD EPYC).", "PBE0-D3(BJ) relaxations and vibrations, in the DFT code (31 atoms): 446 s on 16 vCPUs (AMD EPYC).", "single points in four functionals, with PBE0's charges and bond orders, in the DFT code (31 atoms): 144 s on 16 vCPUs (AMD EPYC).", "PBE0-D3(BJ) relaxations and vibrations, in the DFT code (22 atoms): 798 s on 8 vCPUs (AMD EPYC).", "single points in four functionals, with PBE0's charges and bond orders, in the DFT code (22 atoms): 457 s on 8 vCPUs (AMD EPYC).", "PBE0-D3(BJ) relaxations and vibrations, in the DFT code (9 atoms): 16 s on 4 vCPUs (AMD EPYC).", "single points in four functionals, with PBE0's charges and bond orders, in the DFT code (9 atoms): 31 s on 4 vCPUs (AMD EPYC).", "PBE0 single points without and with spin–orbit coupling, in the DFT code (31 atoms): 11 s on 16 vCPUs (AMD EPYC).", "CCSD(T) in a triple-zeta basis, and MP2 in a quadruple-zeta one, in the DFT code (31 atoms): 63 s on one H200.", "PBE0 single points without and with spin–orbit coupling, in the DFT code (22 atoms): 166 s on 8 vCPUs (AMD EPYC).", "CCSD(T) in a triple-zeta basis, and MP2 in a quadruple-zeta one, in the DFT code (22 atoms): 99 s on one H100.", "PBE0 single points without and with spin–orbit coupling, in the DFT code (9 atoms): 23 s on 4 vCPUs (AMD EPYC).", "CCSD(T) in a triple-zeta basis, and MP2 in a quadruple-zeta one, in the DFT code (9 atoms): 28 s on 8 vCPUs (AMD EPYC).", "PBE0-D3(BJ) single points of the two unrelaxed fragments, in the DFT code (22 atoms): 37 s on 8 vCPUs (AMD EPYC)."]}